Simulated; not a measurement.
{"formula": "HgCr2S4", "space_group": "Fd-3m", "property": "the electronic and static permittivities, Born charges and optical vibrations at Γ", "method": {"name": "the dielectric response, starting from the crystal as relaxed in r²SCANh", "program": "our DFT code", "run_in": "r²SCAN, with HSE06's ε∞", "as_run": ["A magnet's response isn't set up here in r²SCANh, so the crystal was relaxed again in r²SCAN. Its cell is then 0.2% larger, and its gap on the k-mesh is 0.42 eV."], "in_general": "Perturbation theory gives the electronic permittivity and, except in most magnets, the Born charges. Where it can't take the ground state's functional, another stands in. Harmonic vibrations give the ions' part. Against measurements, r²SCAN's electronic permittivity was typically 5% off (HSE06's 2%), at worst 31% high or 66% low, and the top frequency 3%. Across 120 crystals, r²SCAN's static permittivity was typically 4% off below 20, and 21% above. Our DFT code gives the electrons' response and force constants. A repeat uses VASP. Our own scripts take slopes where runs give only forces or Berry phases, impose symmetry and sum rules, find the modes, and apply Gonze and Lee's formulas.", "caveats": ["Our DFT code calculated the vibrations at Γ and the Born charges in r²SCAN, from the forces and the Berry phases with atoms moved, for the relaxed crystal, in its magnetic order. Perturbation theory here doesn't take that functional with spin, so the electronic permittivity is HSE06's, on the same structure. In our tests HSE06's electronic permittivity was 5% below the measured one in MnO, and 7 to 25% below PBEsol+U's in four oxides."]}, "notes": ["A magnet's response isn't set up here in r²SCANh, so the crystal was relaxed again in r²SCAN. Its cell is then 0.2% larger, and its gap on the k-mesh is 0.42 eV.", "Our DFT code calculated the vibrations at Γ and the Born charges in r²SCAN, from the forces and the Berry phases with atoms moved, for the relaxed crystal, in its magnetic order. Perturbation theory here doesn't take that functional with spin, so the electronic permittivity is HSE06's, on the same structure. In our tests HSE06's electronic permittivity was 5% below the measured one in MnO, and 7 to 25% below PBEsol+U's in four oxides."], "values": {"electronic_permittivity": "8.37 (in HSE06, on the structure from r²SCAN)", "static_permittivity": 12.6, "refractive_index": "2.893 (in HSE06, on the structure from r²SCAN)", "birefringence": "0 (in HSE06, on the structure from r²SCAN)", "lowest_optical_vibration_at_Γ_in_cm⁻¹": "64 (in r²SCAN)", "highest_vibration_at_Γ_without_the_longitudinal_shift_in_cm⁻¹": "382 (in r²SCAN)", "highest_vibration_at_Γ_with_the_longitudinal_shift_in_cm⁻¹": 382}, "structure": {"origin_choice": 2, "cell": {"a": 10.289}, "sites": [["Hg", "8a", 0.125, 0.125, 0.125], ["Cr", "16d", 0.5, 0.5, 0.5], ["S", "32e", 0.2656, 0.2656, 0.2656]], "relaxed_in": "r²SCANh", "starting_structure": "a calculated one from the Materials Project"}, "notes_on_the_results": {"notes": ["Electronic permittivity ε∞, with the ions held: 8.37. Well below the gap and above the vibrations, the mean gives a refractive index of 2.893.", "Born charges in e, as means over directions: Hg +2.69, Cr +2.26 (principal values +1.57, +1.57 and +3.63), S −1.80.", "Static permittivity, with the ions free and the cell held: 12.6. Of the 4.20 that the ions add to the mean, 1.88 comes from the vibration at 73 cm⁻¹ (kinetic energy 47% Hg, 27% S and 26% Cr), 1.66 from that at 318 cm⁻¹ (51% Cr and 49% S) and 0.40 from that at 358 cm⁻¹ (64% S and 36% Cr). The polar vibrations' mean frequency, weighted by what each adds and taken over inverse squares, is 106 cm⁻¹.", "Optical vibrations at Γ, without the longitudinal shift, in cm⁻¹: 64 (×3), 73* (×3), 132 (×3), 207 (×2), 234* (×3), 234 (×3), 252 (×2), 267 (×3), 293 (×2), 296 (×3), 303, 318* (×3), 331 (×3), 358* (×3), 375, 382. Those marked * are infrared-active. The lowest one's kinetic energy is 97% Hg, and the highest one's 100% S. With the field that a long polar wave brings, the polar vibrations reach 376 cm⁻¹ at most, so the highest frequency is still the 382 of one that isn't polar.", "For comparison, the crystal was relaxed again and calculated wholly in PBEsol, with a U of 2.8 eV on Cr. Its volume there is 1.6% smaller. That gives a mean electronic permittivity of 11.28 and a static one of 14.5, with the lowest vibration at 65 cm⁻¹."]}, "run_times": {"this_calculation": ["Our DFT code, r²SCAN relaxation (14 atoms, 4×4×4 k-mesh, spin-polarised, 5 steps): 11 s on 16 vCPUs (Intel Xeon).", "Our DFT code, r²SCAN single point, 2 runs (14 atoms, spin-polarised): 15 s (5×5×5 k-mesh) and 18 s (6×6×6 k-mesh) on 4 vCPUs (Intel Xeon).", "Our DFT code, r²SCAN single point with band energies (14 atoms, 5×5×5 k-mesh, bands at 33 k-points, spin-polarised): 24 s on 16 vCPUs (Intel Xeon).", "Our DFT code, r²SCAN single point with band energies (14 atoms, 5×5×5 k-mesh, bands at 11 k-points, spin-polarised): 18 s on 4 vCPUs (Intel Xeon).", "Our DFT code, r²SCAN finite-difference Γ-point phonons with their ground state (14 atoms, 5×5×5 k-mesh, spin-polarised): 49 s on 16 vCPUs (AMD EPYC).", "Our DFT code, r²SCAN single point with Berry-phase polarisation (14 atoms, 5×5×5 k-mesh, spin-polarised): 70 s on 4 vCPUs (Intel Xeon).", "Our DFT code, r²SCAN single point with Berry-phase polarisation, 4 runs (14 atoms, 5×5×5 k-mesh, spin-polarised): 45 s to 2.1 min each on 16 vCPUs, summing to 5.0 min.", "Our DFT code, HSE06 single point (14 atoms, 3×3×3 k-mesh, spin-polarised): 44 s on 16 vCPUs (Intel Xeon).", "Our DFT code, HSE06 DFPT permittivity and Born charges with their ground state (14 atoms, 3×3×3 k-mesh, 6×6×6 k-mesh for the field's response in a reduced basis, 2×2×2 k-mesh for the exact exchange in that response, spin-polarised): 17 min on 32 vCPUs (AMD EPYC).", "Our DFT code, PBEsol+U single point, 14 runs (14 atoms, spin-polarised): from 9 s (3×3×3 k-mesh, light settings) to 26 s (4×4×4 k-mesh) on 4 vCPUs (Intel Xeon), summing to 3.8 min.", "Our DFT code, PBEsol+U search for the lowest filling of the orbitals, 2 runs (14 atoms, 2×2×2 k-mesh, spin-polarised, light settings): 5 to 9 s each on 4 vCPUs (Intel Xeon).", "Our DFT code, PBEsol+U relaxation (14 atoms, 4×4×4 k-mesh, spin-polarised, 5 steps): 18 s on 4 vCPUs (Intel Xeon).", "Our DFT code, PBEsol+U single point with band energies, 2 runs (14 atoms, 5×5×5 k-mesh, spin-polarised): 14 s (bands at 2 k-points) and 24 s (bands at 33 k-points) on 4 vCPUs (Intel Xeon).", "Our DFT code, PBEsol+U DFPT Γ-point phonons, permittivity and Born charges with their ground state (14 atoms, 5×5×5 k-mesh, 10×10×10 k-mesh for the field's response in a reduced basis, spin-polarised): 3.7 min on 16 vCPUs (AMD EPYC).", "Our DFT code, PBEsol+U DFPT permittivity and Born charges with their ground state (14 atoms, 8×8×8 k-mesh, 12×12×12 k-mesh for the field's response in a reduced basis, spin-polarised): 5.9 min on 32 vCPUs (AMD EPYC).", "Together these used 16 vCPU-hours."]}}